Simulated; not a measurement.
{"formula": "K2UF6", "space_group": "P-62m", "property": "Bader charges", "method": {"name": "r²SCAN+U (U = 1 eV on uranium), with Bader's analysis of the density", "program": "our DFT code", "known_error": "In our tests on over 100 crystals, our DFT code's and VASP's mean charges of an element differed by 0.01 e in the median, and by about 0.3 e at most, in perchlorates, where our DFT code's match a calculation with all the electrons."}, "notes": ["A Bader charge is not an oxidation state: in a salt it's usually smaller, and in an alloy it also counts how the atoms share the space.", "Our own script averages the atoms' charges, and gives any maximum of the density on a bond between two like atoms of a non-metal or metalloid to those atoms.", "The values leave out spin–orbit coupling.", "The remaining notes are on the crystal's structure and ground state.", "The ground state's moments on uranium are the spins alone, without the orbital moments that spin–orbit coupling brings. The real moments on uranium, and their order, may be quite different, or they may vanish.", "In our tests on UO₂, CeO₂ and CeF₃, the gap in r²SCAN+U was about 1 to 3 eV too narrow (against the measured gaps in Chen and Kaltsoyannis, J. Phys. Chem. C 126, 11426, 2022; Lukens et al., Chemical Science, 2023; and Itoh et al., Journal of Luminescence, 2009).", "With spin–orbit coupling a gap in r²SCAN+U is usually too narrow, so it needn't be nearer the real one than the gap without.", "r²SCAN+U can choose the wrong magnetic order, or give one to a crystal that really has none."], "structure": {"cell": {"a": 6.548, "c": 3.713}, "sites": [["K", "2c", "1/3", "2/3", 0], ["U", "1b", 0, 0, 0.5], ["F", "3f", 0.2272, 0, 0], ["F", "3g", 0.6536, 0, 0.5]], "relaxed_in": "r²SCAN+U (U = 1 eV on uranium)", "starting_structure": "a measured one from the Crystallography Open Database"}, "values": {"mean_charges_e": {"K": 0.9, "U": 2.91, "F": -0.78}, "mean_basin_volumes_Å3": {"K": 18.2, "U": 15.5, "F": 14.3}}, "ground_state": {"method": "r²SCAN+U", "program": "our DFT code", "energy_above_hull_meV_per_atom": 0, "magnetic_order": "antiferromagnetic"}, "run_times": {"this_property": ["Our DFT code, r²SCAN+U single point with Bader charges (18 atoms, 180 k-points, spin-polarised): 40 s on 4 vCPUs (AMD EPYC)."]}}